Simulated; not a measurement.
{"material": "amorphous SiO₂/largely crystalline HfO₂ with an oxide layer of 75% Zr and 25% Ce", "family": "dipole layers between amorphous silica and largely crystalline hafnia", "design": {"dopant": "Ce", "codopant": "Zr", "share": 75}, "added_cations_1e14_per_cm2": {"Ce": 1.81, "Zr": 5.44}, "method": "Learned potentials made this structure. NEP89 quenched the two films, and PET-MAD relaxed them, and then, with every mass set to 25 u, melted the middle of the stack at 5000 K, held it at 3200 K for 4.5 ps, cooled it to 1400 K in 9 ps and then to 100 K, and relaxed it. r²SCAN at 500 eV (PAW, Γ point, dipole correction) then relaxed it for up to 12 steps, towards 0.12 eV/Å. Atoms tagged 0 stayed where the potentials put them, and those tagged 2 moved as one body. The undoped stacks' and crystalline oxides' values were calculated beforehand in the DFT code, with the same PAW files. A threshold shift is the vacuum step of a blank, which is the same stack with a layer of HfO₂, less this stack's.", "check_against_measurements": "This method missed its check: for six elements, differences between mean shifts were 0.32 V off, where 0.25 was allowed and predicting no change gives 0.44. That supports a large change's direction, and not its size. The other quantities are unchecked. No measured shift was compared for Ce. No measured shift was compared for Zr.", "limits": "There is no silicon channel, gate metal or fixed charge, and the layer was put at the interface by hand. The potentials have no explicit long-range electrostatics. PET-MAD's energies favour large dipoles more than r²SCAN's do, so it probably exaggerates differences between layers. The slab's free faces can set its gap. The melt's height is fixed by an assumed volume for each oxide, which the added thickness mostly repeats.", "note": "This is one small glass. Its step scatters from glass to glass by 0.6 to 1.2 V, depending on the layer, so only the mean of many is a prediction. A state's shares are as the DFT code divides it among the atoms, and another division would give other shares.", "zero_of_the_shifts": "The blank only adds HfO₂ to HfO₂, which should shift nothing, yet its vacuum step lies 0.26 ± 0.05 V from that of the stack with no layer, for an unknown cause. So the zero of these shifts is unsure by about that much, and those from the blank were mostly more negative than the measured ones.", "threshold_shift_of_all_cells_V": {"mean": -0.289, "standard_error": 0.06, "cells": 124, "mean_from_the_stack_with_no_layer": -0.02}, "r2SCAN": {"vacuum_step_hafnia_less_silica_eV": -0.829, "slab_gap_eV": 1.517, "highest_filled_state_shares": {"Si": 0.0, "O": 0.96, "Hf": 0.04, "Ce": 0.0, "Zr": 0.0}, "lowest_empty_state_shares": {"Si": 0.0, "O": 0.04, "Hf": 0.0, "Ce": 0.95, "Zr": 0.0}, "threshold_shift_V": -1.476, "largest_force_left_eV_per_angstrom": 0.113, "dopants": {"Ce": {"effective_coordination_number": 5.04, "oxygen_bond_angstrom": 2.253, "share_of_its_oxygens_on_Si": 0.36, "share_of_its_oxygens_on_Hf": 0.55}, "Zr": {"effective_coordination_number": 5.31, "oxygen_bond_angstrom": 2.083, "share_of_its_oxygens_on_Si": 0.35, "share_of_its_oxygens_on_Hf": 0.54}}, "Si_O_Si_bridges": 42, "oxygens_on_one_Si": 12, "O_O_bonds": 0}, "structure_from_the_learned_potentials": {"cell_angstrom": [10.5, 10.5, 29.0], "elements": "Si O Si Si Si O O Si O O Si O O O O O Si O Si O O O O Si O Si Si O O O O Si O O O Si Si Si O O O Si Si Si Si O Si O O O O O O Si O O Si O O O O O O O O O Si O O Si O O Hf Hf O O O O Hf O Hf O O O O O O O Hf O O O O Hf Hf O O O Hf Hf O O Hf Hf O O O Hf O O O O O O O Hf Hf O Hf O O O O O O O O Hf O Hf O Hf Hf O O Hf O Hf O Hf O Hf Hf O Ce O O O O O O O O Zr Ce O Zr O O O O O O Zr Zr Zr Zr O", "tags": "000101000001100001110101011000110100001110110110101011000011010011101011212221211122111211212222122122212211221122212211112211121211211221221111111111111111111111111111", "positions_angstrom": [[4.517, 4.554, 6.013], [3.075, 4.313, 6.707], [4.161, 9.939, 6.03], [5.003, 3.308, 13.351], [8.043, 7.101, 6.096], [4.08, 0.943, 10.08], [4.951, 3.144, 5.357], [3.866, 0.668, 8.511], [1.1, 3.578, 8.373], [8.564, 9.489, 8.462], [5.426, 1.963, 6.374], [8.412, 0.512, 10.611], [1.659, 2.6, 14.651], [9.339, 2.092, 8.101], [1.422, 2.11, 6.266], [8.844, 5.83, 5.5], [1.598, 0.598, 6.847], [5.084, 2.409, 14.661], [3.571, 1.875, 11.324], [7.01, 8.644, 10.378], [9.036, 8.365, 6.158], [6.238, 6.742, 12.073], [6.899, 2.22, 6.939], [3.305, 7.662, 14.8], [2.257, 0.732, 8.325], [5.924, 7.453, 10.669], [8.387, 9.436, 10.057], [7.51, 6.721, 7.594], [4.508, 1.939, 7.728], [8.569, 0.456, 6.205], [0.21, 9.703, 12.887], [0.48, 9.382, 11.342], [5.689, 4.797, 7.12], [1.124, 4.652, 12.76], [2.621, 10.382, 5.811], [6.006, 6.187, 7.892], [9.541, 4.578, 6.215], [8.461, 1.982, 6.72], [4.428, 8.092, 10.769], [5.873, 6.298, 9.497], [9.674, 8.649, 10.682], [9.264, 9.726, 6.994], [2.608, 4.573, 12.061], [6.934, 5.771, 13.177], [1.624, 3.633, 6.82], [9.877, 1.916, 12.475], [9.745, 1.41, 10.935], [5.227, 0.574, 5.559], [3.616, 4.241, 13.322], [0.638, 4.596, 5.956], [2.789, 3.334, 11.006], [5.017, 7.252, 7.172], [1.844, 8.509, 11.17], [0.202, 7.376, 15.441], [9.304, 4.631, 7.849], [4.519, 5.859, 5.022], [5.155, 7.275, 5.545], [0.322, 10.137, 7.039], [9.471, 7.763, 14.468], [2.622, 1.036, 12.298], [6.736, 7.377, 5.161], [4.154, 8.56, 15.886], [4.384, 8.617, 5.124], [4.37, 9.854, 7.67], [0.378, 3.135, 16.74], [9.791, 3.041, 10.322], [3.155, 7.674, 11.687], [8.979, 3.137, 5.698], [2.895, 6.064, 11.489], [10.008, 3.449, 8.734], [4.942, 2.349, 12.049], [0.476, 0.394, 10.584], [3.692, 2.868, 22.458], [2.046, 6.6, 19.77], [8.935, 1.457, 21.972], [3.694, 1.495, 23.932], [1.945, 3.985, 22.155], [3.732, 0.033, 19.691], [0.193, 2.871, 22.453], [7.182, 2.625, 20.24], [5.492, 1.228, 19.836], [3.709, 7.767, 20.381], [5.44, 1.457, 21.972], [3.69, 6.755, 23.903], [3.813, 5.322, 19.849], [0.175, 0.036, 20.055], [1.67, 0.035, 17.98], [1.947, 9.242, 22.144], [5.405, 6.635, 19.807], [3.853, 0.838, 16.844], [7.192, 4.316, 23.976], [0.268, 5.395, 20.073], [3.689, 4.313, 23.978], [0.196, 8.125, 22.424], [5.44, 5.463, 23.541], [8.941, 3.982, 22.161], [5.785, 5.526, 17.829], [3.698, 9.551, 23.962], [8.945, 0.201, 23.549], [2.001, 1.573, 16.474], [5.44, 3.983, 22.166], [0.194, 4.316, 23.97], [7.195, 8.122, 22.428], [3.552, 3.776, 18.609], [0.192, 6.755, 23.896], [5.438, 6.71, 21.95], [3.718, 2.539, 20.328], [8.96, 6.402, 19.869], [5.45, 9.24, 22.147], [1.945, 6.715, 21.945], [5.38, 2.728, 18.366], [1.702, 7.541, 14.821], [7.19, 1.497, 23.933], [0.197, 9.553, 23.962], [0.194, 1.496, 23.923], [8.944, 1.162, 19.835], [3.696, 8.123, 22.425], [7.19, 6.756, 23.904], [7.209, 3.958, 18.575], [3.305, 3.39, 16.578], [7.111, 5.384, 20.051], [5.83, 0.117, 18.035], [8.936, 6.712, 21.946], [7.199, 9.552, 23.967], [8.963, 4.994, 18.328], [10.028, 0.839, 15.319], [0.117, 2.596, 20.308], [1.944, 5.463, 23.534], [8.912, 2.504, 18.298], [7.19, 2.869, 22.459], [7.223, 0.072, 20.116], [7.242, 9.121, 18.578], [8.942, 5.463, 23.536], [6.7, 6.415, 14.65], [7.086, 7.907, 20.265], [5.447, 0.201, 23.551], [1.948, 1.459, 21.97], [0.187, 3.886, 18.686], [8.945, 9.24, 22.144], [1.948, 0.201, 23.548], [2.097, 8.046, 18.313], [1.953, 1.063, 19.922], [0.19, 9.046, 18.551], [5.283, 8.047, 18.265], [1.945, 4.639, 15.475], [0.215, 5.84, 15.912], [7.434, 0.875, 15.723], [8.937, 10.304, 18.119], [8.941, 7.83, 18.524], [3.593, 7.986, 13.232], [7.114, 3.291, 16.595], [9.205, 3.643, 14.573], [3.878, 6.212, 15.351], [1.177, 0.827, 13.667], [8.728, 9.552, 15.404], [0.305, 7.871, 20.262], [5.708, 6.939, 16.323], [8.431, 5.464, 12.596], [0.015, 8.58, 16.534], [2.052, 0.04, 15.169], [1.954, 2.494, 18.549], [7.147, 8.465, 16.53], [6.253, 4.294, 13.179], [8.964, 2.415, 16.109], [9.718, 3.999, 12.802], [5.722, 1.742, 16.407], [3.686, 9.522, 17.838], [1.918, 5.069, 18.173]]}, "structure_after_r2SCAN": {"cell_angstrom": [10.5, 10.5, 29.0], "elements": "Si O Si Si Si O O Si O O Si O O O O O Si O Si O O O O Si O Si Si O O O O Si O O O Si Si Si O O O Si Si Si Si O Si O O O O O O Si O O Si O O O O O O O O O Si O O Si O O Hf Hf O O O O Hf O Hf O O O O O O O Hf O O O O Hf Hf O O O Hf Hf O O Hf Hf O O O Hf O O O O O O O Hf Hf O Hf O O O O O O O O Hf O Hf O Hf Hf O O Hf O Hf O Hf O Hf Hf O Ce O O O O O O O O Zr Ce O Zr O O O O O O Zr Zr Zr Zr O", "tags": "000101000001100001110101011000110100001110110110101011000011010011101011212221211122111211212222122122212211221122212211112211121211211221221111111111111111111111111111", "positions_angstrom": [[4.517, 4.554, 6.013], [3.075, 4.313, 6.707], [4.161, 9.939, 6.03], [5.176, 3.251, 13.323], [8.043, 7.101, 6.096], [4.144, 0.909, 10.065], [4.951, 3.144, 5.357], [3.866, 0.668, 8.511], [1.1, 3.578, 8.373], [8.564, 9.489, 8.462], [5.426, 1.963, 6.374], [8.507, 0.462, 10.658], [1.869, 2.549, 14.639], [9.339, 2.092, 8.101], [1.422, 2.11, 6.266], [8.844, 5.83, 5.5], [1.598, 0.598, 6.847], [5.293, 2.367, 14.642], [3.686, 1.849, 11.315], [7.133, 8.579, 10.421], [9.036, 8.365, 6.158], [6.341, 6.666, 12.064], [6.899, 2.22, 6.939], [3.494, 7.589, 14.787], [2.257, 0.732, 8.325], [6.022, 7.41, 10.678], [8.482, 9.401, 10.065], [7.51, 6.721, 7.594], [4.508, 1.939, 7.728], [8.569, 0.456, 6.205], [0.317, 9.683, 12.864], [0.596, 9.365, 11.323], [5.689, 4.797, 7.12], [1.299, 4.606, 12.753], [2.621, 10.382, 5.811], [6.006, 6.187, 7.892], [9.541, 4.578, 6.215], [8.461, 1.982, 6.72], [4.547, 8.085, 10.769], [5.913, 6.27, 9.498], [9.804, 8.627, 10.632], [9.264, 9.726, 6.994], [2.777, 4.546, 12.052], [7.088, 5.703, 13.143], [1.624, 3.633, 6.82], [10.01, 1.894, 12.473], [9.837, 1.38, 10.943], [5.227, 0.574, 5.559], [3.811, 4.21, 13.288], [0.638, 4.596, 5.956], [2.954, 3.323, 10.98], [5.017, 7.252, 7.172], [1.965, 8.486, 11.172], [0.39, 7.313, 15.426], [9.304, 4.631, 7.849], [4.519, 5.859, 5.022], [5.155, 7.275, 5.545], [0.322, 10.137, 7.039], [9.674, 7.687, 14.434], [2.711, 1.021, 12.263], [6.736, 7.377, 5.161], [4.352, 8.496, 15.854], [4.384, 8.617, 5.124], [4.37, 9.854, 7.67], [0.616, 3.066, 16.717], [9.835, 3.012, 10.319], [3.278, 7.648, 11.679], [8.979, 3.137, 5.698], [3.035, 6.038, 11.463], [10.008, 3.449, 8.734], [5.077, 2.269, 12.036], [0.567, 0.377, 10.562], [3.939, 2.734, 22.43], [2.283, 6.503, 19.74], [9.182, 1.323, 21.944], [3.941, 1.362, 23.904], [2.192, 3.852, 22.128], [3.966, -0.051, 19.654], [0.44, 2.738, 22.425], [7.424, 2.509, 20.206], [5.736, 1.125, 19.813], [3.949, 7.668, 20.34], [5.688, 1.324, 21.944], [3.937, 6.622, 23.875], [4.059, 5.225, 19.818], [0.413, -0.08, 20.023], [1.906, -0.044, 17.944], [2.194, 9.109, 22.116], [5.643, 6.54, 19.78], [4.088, 0.742, 16.799], [7.44, 4.183, 23.948], [0.509, 5.281, 20.065], [3.936, 4.18, 23.95], [0.443, 7.992, 22.396], [5.688, 5.33, 23.514], [9.188, 3.849, 22.133], [6.02, 5.444, 17.804], [3.946, 9.418, 23.934], [9.193, 0.068, 23.522], [2.254, 1.496, 16.45], [5.688, 3.85, 22.138], [0.442, 4.182, 23.943], [7.442, 7.989, 22.4], [3.794, 3.678, 18.6], [0.439, 6.622, 23.868], [5.685, 6.577, 21.922], [3.961, 2.437, 20.299], [9.2, 6.31, 19.838], [5.697, 9.107, 22.119], [2.192, 6.582, 21.918], [5.614, 2.639, 18.344], [1.894, 7.432, 14.809], [7.437, 1.364, 23.905], [0.444, 9.42, 23.934], [0.442, 1.363, 23.895], [9.182, 1.053, 19.809], [3.944, 7.99, 22.398], [7.437, 6.622, 23.876], [7.452, 3.868, 18.568], [3.531, 3.322, 16.564], [7.347, 5.278, 20.03], [6.069, 0.04, 18.012], [9.184, 6.578, 21.918], [7.446, 9.419, 23.939], [9.206, 4.899, 18.32], [10.205, 0.785, 15.266], [0.369, 2.469, 20.281], [2.191, 5.33, 23.506], [9.159, 2.416, 18.278], [7.437, 2.736, 22.431], [7.462, -0.04, 20.098], [7.482, 9.035, 18.553], [9.189, 5.33, 23.509], [6.876, 6.327, 14.622], [7.331, 7.796, 20.224], [5.695, 0.068, 23.523], [2.196, 1.326, 21.942], [0.428, 3.789, 18.683], [9.192, 9.107, 22.117], [2.195, 0.068, 23.52], [2.334, 7.957, 18.277], [2.178, 0.967, 19.895], [0.423, 8.953, 18.51], [5.51, 7.962, 18.235], [2.125, 4.574, 15.502], [0.395, 5.786, 15.935], [7.639, 0.811, 15.708], [9.164, 10.222, 18.093], [9.176, 7.739, 18.484], [3.749, 7.932, 13.217], [7.35, 3.221, 16.575], [9.443, 3.596, 14.556], [4.072, 6.143, 15.341], [1.305, 0.793, 13.672], [8.901, 9.488, 15.344], [0.54, 7.755, 20.215], [5.913, 6.858, 16.305], [8.592, 5.448, 12.569], [0.213, 8.538, 16.486], [2.234, -0.016, 15.129], [2.189, 2.409, 18.527], [7.355, 8.391, 16.486], [6.446, 4.209, 13.112], [9.186, 2.362, 16.094], [9.882, 3.986, 12.776], [5.938, 1.681, 16.386], [3.922, 9.433, 17.826], [2.153, 4.982, 18.159]]}, "run_times": ["melt and quench of 2 cells with the learned potential PET-MAD, 64 runs (168 atoms): 2,177 to 7,781 s each on 4 vCPUs (AMD EPYC, Intel Xeon).", "r²SCAN relaxation, 128 runs (168 atoms): 385 to 3,536 s each on 16 vCPUs (AMD EPYC, Intel Xeon).", "HSE06 single point, 4 runs (168 atoms): 550 to 2,776 s each on 16 vCPUs (AMD EPYC, Intel Xeon)."]}